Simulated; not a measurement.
{"property": "adsorption energy beyond DFT", "adsorbate": "Mo(CO)6", "adsorbate_name": "hexacarbonylmolybdenum", "adsorbate_formula": "C6MoO6", "surface": "bare monoclinic ZrO₂(-111)", "series": ["Adsorption of the metal carbonyls on bare monoclinic ZrO₂(-111), changing the metal", "Adsorption of compounds of Mo on bare monoclinic ZrO₂(-111), changing the ligands", "Adsorption of Mo(CO)6 on bare oxides, changing the oxide", "Adsorption of Mo(CO)6 on monoclinic ZrO₂(-111), changing how the surface is ended"], "definition": "The energy of the slab with one adsorbate, less those of the relaxed clean slab and the free adsorbate, so that a negative one means binding. It has no zero-point, thermal or spin–orbit term.", "slab": "The slab was cut from the bulk crystal, with 3 trilayers, of which the lowest is held. Its back is bare and relaxed. Its cell has 72 O and 36 Zr, and one adsorbate on one side, which is 0.75 per nm².", "structures": "A value beyond DFT is from single points on r²SCAN+rVV10's lattice and structures, and not at its own minimum. The structure with the adsorbate is the lowest found in which it stays whole, from poses that learned potentials proposed. 3 of its O are each bonded to 1 Zr of the surface; 1 of its C is bonded to 1 O of the surface.", "methods": {"RPA": "Exact exchange and the RPA's correlation on PBEsol's orbitals, with PAW, cutoffs of 570 eV for the orbitals and 200 eV for the response, and the DFT code's own corrections for that cutoff and for the mesh. It takes the whole slab, without spin, in a cell 26 Å high, with the Γ point, and the free adsorbate in a box. rSE adds renormalised single excitations.", "the functionals": "Plane-wave PAW DFT, with a dipole correction and Gaussian smearing of 0.01 eV, extrapolated to none. r²SCAN+rVV10 relaxed the slabs at a cutoff of 570 eV with the Γ point. rev-vdW-DF2, RPBE-D3, HSE06-D3 and ωB97M-V are self-consistent single points on those structures, at 510 eV (570 for ωB97M-V). D3 is the dftd3 library's, with zero damping for RPBE and Becke–Johnson damping for HSE06. The free adsorbate is in a box, at Γ, relaxed from a conformer that the learned potential OrbMol chose. The DFT code's cutoffs are the middle of a smooth edge, and its single points have its search for lower electronic states. The slab's runs have no spin, and that with the adsorbate was tested for a magnetic state."}, "known_errors": {"beyond DFT": "This sort of face and adsorbate is unchecked against measurements. Against 13 measured energies of small molecules on bare TiO₂, RPA+rSE erred by 0.23 eV (29%) on average, nearly all by binding too strongly, which missed our marks; RPA erred by 0.06 eV (8%) on average, which met our marks; r²SCAN+rVV10 erred by 0.14 eV (18%) in the same cases. rSE can overshoot in bonds to a metal with an empty d shell. In 76 adsorptions on covalent faces, mostly weak ones (with a median of 0.4 eV), correcting a cluster to CCSD(T) moved RPA+rSE by 0.03 eV (6%) on average, and the RPA alone lay 0.09 eV (17%) from the result. In tests of convergence alone, a finer mesh or a higher response cutoff moved the RPA by 0.01 eV (1%) on average.", "the functionals": "Against 25 measured energies of small molecules on bare MgO, TiO₂ and ZnO, r²SCAN+rVV10 passed our check. It missed them by 0.12 eV on average (20% of their mean), always binding too strongly, and changes between like cases by 0.08 eV (23%). The other methods' errors in the energies were 9% in rev-vdW-DF2, 17% in RPBE-D3, 24% in HSE06-D3 and 19% in ωB97M-V. None of those adsorbates had Mo, so this case counts as unchecked. In 76 adsorptions of molecules on silicon and, less often, its oxide and nitride, mostly weak ones, the mean differences from our values corrected to CCSD(T) were 8% (0.05 eV) for r²SCAN+rVV10, 10% for rev-vdW-DF2, 12% for ωB97M-V, 15% for RPBE-D3 and 17% for HSE06-D3. In 70 random cases, two searches that were at least as thorough as this one differed by over 0.05 eV in five (by up to 1.2 eV, or about 50%), and in a sixth only one of them found a minimum with the molecule whole. So a lower structure is missed in a few per cent or more. In 25 cases, 1.3 to 2 times the area moved the energy by 0.02 eV on average (1%), and 0.19 at most. In 27 cases on nine crystalline faces, a slab half as thick again moved it by 0.01 eV on average (1%) and 0.08 at most, but on rutile TiO₂(110) the thickness moved it by up to 0.3 eV (12%)."}, "adsorption_energy_eV": {"RPA+rSE": -1.24, "RPA": -0.92, "r²SCAN+rVV10": -1.41, "rev-vdW-DF2": -0.99, "RPBE-D3": -0.55, "HSE06-D3": -1.56, "ωB97M-V": -1.27}, "agreement": "All the methods agree on the sign.", "parts_of_RPA+rSE_eV": {"without_correlation": 0.78, "RPA_correlation": -1.7, "single_excitations": -0.32}, "structure": {"about": "In Å, from the slab's nearest atom, with z along the outward normal.", "cell_ang": [[11.97, 0.0, 0.0], [-4.981, 11.115, 0.0], [0.0, 0.0, 30.0]], "adsorbate": ["Mo 1.22 0.99 2.73", "C -0.45 1.40 3.94", "O -1.31 1.65 4.64", "C 1.26 2.71 1.76", "O 1.32 3.56 0.95", "C -0.28 0.59 1.15", "O -1.50 0.98 1.19", "C 2.36 1.45 4.36", "O 2.98 1.72 5.29", "C 1.11 -1.06 2.88", "O 1.05 -2.20 2.76", "C 2.94 0.73 1.77", "O 3.99 0.68 1.27"], "nearest_atoms_of_the_slab": ["O 0.00 0.00 0.00", "Zr -1.87 0.96 -0.98", "Zr 3.97 0.65 -1.18", "Zr 1.47 3.12 -1.46", "O 2.75 -0.99 -0.61", "O 3.42 2.71 -0.73", "O 0.29 4.93 -1.34", "O -2.93 2.83 -0.58", "O -0.49 2.53 -1.12", "O -2.96 -1.00 -0.65", "O 5.23 -1.13 -0.98", "O 5.99 1.22 -1.29", "Zr 0.98 -0.91 -1.67", "O 2.68 4.70 -2.23", "O -0.81 0.04 -2.51", "O -0.30 -2.46 -1.17", "Zr -1.71 4.36 -1.28", "O 1.90 1.09 -2.00"]}, "run_times": ["the RPA on PBEsol's orbitals, in the DFT code, 2 runs (108 to 121 atoms): 83 to 87 s each on one H200.", "the RPA on PBEsol's orbitals, for the free adsorbate, in the DFT code (13 atoms): 70 s on one H200."]}